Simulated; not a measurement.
{"formula": "Cu15Au4Ge", "space_group": "P4/mmm", "property": "Mössbauer parameters", "of": {"nucleus": "197Au"}, "method": {"name": "r²SCAN", "program": "dft", "known_error": "Those of linear gold(I) were 11 to 38% too small, and those of square-planar gold(III) up to 1.9 mm/s off, most of all where the measured one is near zero."}, "notes": ["Spin–orbit coupling is left out, which can move the gradients at and beside Au. In our tests it moved some heavy elements' by next to nothing, and Bi's in Bi₂Se₃ by over half.", "The line was fitted to shifts from −1.47 to +2.45 mm/s, so one outside that range may be further off."], "caution": "Some of these results are doubtful; see the notes after them.", "values": {"sites": {"Au1": {"isomer_shift_mm_per_s": null, "quadrupole_splitting_mm_per_s": 0.14, "Vzz_1e21_V_per_m2": 1.36, "asymmetry": 0, "Vzz_axis": "along c"}, "Au2": {"isomer_shift_mm_per_s": null, "quadrupole_splitting_mm_per_s": 0.02}}}, "structure": {"cell": {"a": 3.725, "c": 18.594}, "sites": [["Cu", "1a", 0, 0, 0], ["Cu", "2e", 0, 0.5, 0.5], ["Cu", "2g", 0, 0, 0.1956], ["Cu", "2g", 0, 0, 0.3989], ["Cu", "4i", 0, 0.5, 0.0953], ["Cu", "4i", 0, 0.5, 0.2983], ["Au", "2h", 0.5, 0.5, 0.1984], ["Au", "2h", 0.5, 0.5, 0.3993], ["Ge", "1c", 0.5, 0.5, 0]], "relaxed_in": "r²SCAN", "starting_structure": "a calculated one from the Alexandria database"}, "ground_state": {"method": "r²SCAN", "program": "dft", "energy_above_hull_meV_per_atom": 10, "magnetic_order": "none"}, "notes_on_the_results": {"notes": ["The parameters are for atoms at rest. Velocities are for the γ ray of 77.3 keV. The splitting has the sign of eQVzz, for the ground level's tabulated quadrupole moment Q of +547 mb (Stone, IAEA, INDC(NDS)-0833, 2021). A site's number counts its element's sites in the structure's order.", "At Au1 the isomer shift comes out as +2.76 mm/s.", "At Au1, a coarser mesh of k-points changes the quadrupole splitting by 0.01 mm/s.", "At Au2 the isomer shift comes out as +2.74 mm/s.", "At Au2, a coarser mesh of k-points changes the quadrupole splitting by 0.01 mm/s.", "So its gradient, in 10²¹ V/m², isn't given as a value: Vzz = +0.200 along c and η = 0.", "By Löwdin's projections in the DFT code, Au1's d orbitals hold 9.74 electrons, and dxy + dx²−y² − (dxz + dyz)/2 − dz² is 0.00, with z along the axis of Vzz; Au2's d orbitals hold 9.74 electrons, and dxy + dx²−y² − (dxz + dyz)/2 − dz² is 0.00, with z along the axis of Vzz. These counts move charge from anions to cations, so they compare only between sites with like neighbours, and to about 0.03 electron. A positive imbalance makes Vzz more positive, but uneven p orbitals, which aren't counted, often outweigh it.", "The isomer shift is against a source in Pt, from the density at the nucleus by a straight line that is fitted to the measured shifts of 12 sites. It misses those by nearly a fifth of their range, so the shift isn't given as a value."]}, "run_times": {"this_property": ["r²SCAN single point with electric field gradients (20 atoms, 864 k-points): 54 s on 4 vCPUs (Intel Xeon).", "r²SCAN single point with electric field gradients on a coarser k-mesh as a check (20 atoms, 507 k-points): 72 s on 4 vCPUs (Intel Xeon).", "r²SCAN single point (20 atoms, 900 k-points): 77 s on 16 vCPUs (Intel Xeon).", "Together these used 29 vCPU-minutes."]}}